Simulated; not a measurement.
{"step": "CCHCH(O)CHCHC* + O* → CCHCHC(O)CHC* + OH*", "face": "Ru(10-15)", "about": "Part of a network of reactions for the thermal atomic layer deposition of Ru on itself. The slab was cut from the crystal at rev-vdW-DF2's lattice (a = 2.711, c = 4.276 Å), and is 7.2 Å thick, with its lowest 50% of atoms held. It has narrow (0001) terraces, between steps of both close-packed sorts. In rev-vdW-DF2's tests of this slab with Cl, CO and an adatom, a finer k-mesh than the energies' moved an energy of adsorption by up to 0.01 eV (0.6%), a wider cell (where the site was the same) by 0.01 eV (0.6%), and more held layers by 0.13 eV (7.0%), where the percentages are of those energies' mean size.", "method": "Plane-wave PAW DFT in our DFT code. rev-vdW-DF2 made the structures and vibrations, from starts that learned potentials proposed, and r²SCAN+rVV10, optB88-vdW and RPBE are single points on those structures. optB88-vdW is close kin to rev-vdW-DF2, so their agreement shows little, and RPBE has no dispersion, so it binds large fragments too weakly. A star marks what is adsorbed. Each fragment is alone in its cell on a clean face, where a film that grows is crowded and rough. Energies are electronic, with no zero-point energy unless they say so. The slab is Ru80, with its lowest 40 atoms held, in a cell of 1.35 nm² by 25 Å, with a dipole correction. Its k-mesh is 2×2 shifted for structures and 3×3 for energies, which are extrapolated from a Gaussian smearing of 0.2 eV. Each energy had a search for lower electronic states. rev-vdW-DF2's also tested for a magnet, and the other methods have spin only where it found one. Wavenumbers are with the slab held still, so by the reduced mass the stretch of a bond to one of its atoms is too low, by up to about half where that atom is much the lighter. Reactants and products are each at their lowest found, and apart, from runs that aren't among those timed here. Atoms count as bonded within 1.22 times the sum of their covalent radii plus 0.1 Å, and hollows of different stacking aren't told apart.", "search": "The learned potential PET-MAD began 18 scans and 40 guesses with the bonds half made, and refined the lowest, which it also tried at 24 other places. Another learned potential climbed from 32 copies of the lowest tops. DFT tried 3 of the lowest paths, and a lower one may exist. Moves between sites and conformers are taken to be faster than the step. One calculator jumped between all these structures, which is the likely cause of any warning on its trajectory's energy.", "known_errors": ["Against 15 barriers of small molecules on Ru, Rh, Ir and NiAl, derived from measurements (three are those of functionals that match molecular beams, one of them RPBE), the mean absolute error was 0.41 eV (46% of the mean size) in rev-vdW-DF2, 0.50 (55%) in r²SCAN+rVV10, 0.35 (39%) in optB88-vdW and 0.16 (18%) in RPBE. On average rev-vdW-DF2 put the 7 from the gas 0.56 eV (77%) too low, the 5 splittings on the surface 0.29 eV (31%) too low and the 3 recombinations 0.28 eV (22%) too high. In rev-vdW-DF2, 29 differences between them of over 0.2 eV (0.87 on average) were 58% off, and 86% had the right sign. So rev-vdW-DF2 missed our pass mark (0.2 eV and 25%, with differences under 50% off and 85% right in sign). RPBE met it. Trends between faces are barely tested. No measured case had a halogen, a precursor or a large ligand, or was on Mo or a silicide.", "A random 162 steps were searched again on PET-MAD alone, about three times as hard and from another seed. In rev-vdW-DF2 its top was over 0.1 eV lower (about 14% of a typical barrier) in 24, and that much higher in 11. Only 10 of the lower ones were converged saddles that lead to the products, and those were at most 0.5 eV lower.", "As a test of the program alone, VASP made r²SCAN+rVV10 single points on the same structures for 1099 steps of smaller fragments without spin. Its barriers differed from our DFT code's by a mean 0.004 eV (0.6% of their mean size), and by at most 0.03."], "outcome": "The top is a saddle that was converged on DFT's forces, with a negative curvature along its mode. DFT relaxations from its two sides gave the structures before and after it. Those could stop at 0.05 eV/Å, so either may be a shelf and no true minimum.", "top_above_the_reactants_eV": {"rev-vdW-DF2": 2.2, "r²SCAN+rVV10": 2.29, "optB88-vdW": 2.15, "RPBE": 2.07, "range": "0.22 eV, 10% of their mean size (0.14 eV without RPBE)"}, "reaction_energy_eV": {"rev-vdW-DF2": -0.31, "r²SCAN+rVV10": -0.37, "optB88-vdW": -0.31, "RPBE": -0.35, "range": "0.06 eV, 18% of their mean size (0.06 eV without RPBE)", "signs": "agree"}, "rates": {"about": "By transition-state theory, at kT/h over the highest in free energy of the top and the two sides, with no tunnelling, diffusion or count of equivalent paths. Where two fragments meet, a constant is per site, and is to be multiplied by both coverages. The adsorbate's atoms vibrate harmonically on a rigid slab, with imaginary modes and those under 50 cm⁻¹ raised to that, which understates the entropy of what is loosely bound.", "°C": [200, 300, 400], "forward": {"rev-vdW-DF2_zero_point_change_to_the_top_eV": -0.14, "rev-vdW-DF2_prefactor_over_the_top_at_300_°C_per_s": "2.3e+13", "log10_rate_constant_per_s": {"rev-vdW-DF2": [-8.7, -4.8, -2.0], "r²SCAN+rVV10": [-9.7, -5.6, -2.7], "optB88-vdW": [-8.2, -4.4, -1.7], "RPBE": [-7.3, -3.7, -1.1], "range": [2.4, 1.9, 1.6], "range_without_RPBE": [1.5, 1.2, 1.0]}}, "backward": {"rev-vdW-DF2_zero_point_change_to_the_top_eV": -0.12, "rev-vdW-DF2_prefactor_over_the_top_at_300_°C_per_s": "4.4e+12", "log10_rate_constant_per_s": {"rev-vdW-DF2": [-12.9, -8.4, -5.2], "r²SCAN+rVV10": [-14.4, -9.7, -6.3], "optB88-vdW": [-12.3, -7.9, -4.8], "RPBE": [-11.8, -7.5, -4.5], "range": [2.6, 2.2, 1.8], "range_without_RPBE": [2.1, 1.8, 1.5]}}}, "in_rev-vdW-DF2": {"apart": {"CCHCH(O)CHCHC*": "C to 3 Ru (×2); C to 1 Ru (×3); O to 2 Ru", "O*": "O to 2 Ru", "CCHCHC(O)CHC*": "C to 3 Ru (×2); C to 1 Ru (×3); O to 2 Ru", "OH*": "O to 2 Ru"}, "along_the_path": {"before": {"eV_against_the_top_on_the_structures_mesh": -0.99, "parting_C6–H7_Å": 1.11, "forming_H7–O12_Å": 2.42, "bonded": "C to 3 Ru (×2); O to 3 Ru; C to 1 Ru; O to 2 Ru"}, "top": {"eV_against_the_top_on_the_structures_mesh": 0.0, "parting_C6–H7_Å": 1.46, "forming_H7–O12_Å": 1.22, "bonded": "C to 3 Ru (×2); O to 3 Ru; C to 1 Ru; O to 2 Ru"}, "after": {"eV_against_the_top_on_the_structures_mesh": -0.77, "parting_C6–H7_Å": 3.12, "forming_H7–O12_Å": 0.98, "bonded": "C to 3 Ru; O to 3 Ru; C to 1 Ru; C to 4 Ru; O to 2 Ru"}}, "at_the_top": {"bonds_to_the_slab_Å": {"C1–Ru(s)": [2.04, 2.05, 2.06], "O8–Ru(s)": [2.13, 2.14, 2.15], "C9–Ru(s)": [2.31], "C11–Ru(s)": [1.94, 2.03, 2.4], "O12–Ru(s)": [1.95, 2.07]}, "own_bonds_Å": {"C1–C2": 1.43, "C2–C4": 1.39, "C4–C6": 1.46, "C6–O8": 1.39, "C6–C9": 1.5, "C9–C11": 1.4, "H7–O12": 1.22}, "bader_charge_e": -2.11, "bader_charges_e": {"C1": -0.49, "C2": -0.02, "C4": -0.01, "C6": 0.37, "O8": -1.04, "C9": -0.09, "C11": -0.44, "O12": -0.94}, "work_function_eV": {"clean": 4.87, "with_it": 4.58}, "d_band_centre_of_the_bonded_atoms_when_clean_eV": -1.42, "largest_move_of_a_slab_atom_Å": 0.21, "wavenumbers_cm-1": "1548i 138 170 213 247 287 316 323 335 365 369 388 437 489 535 559 592 693 717 758 810 885 898 1023 1052 1126 1172 1185 1224 1302 1360 1369 1419 3015 3023 3072", "structure_Å": "C1 0.00 0.00 1.14; C2 0.61 -0.28 2.41; H3 -0.02 -0.11 3.29; C4 1.91 -0.67 2.65; H5 2.25 -0.72 3.69; C6 2.93 -0.89 1.63; H7 3.98 -1.90 1.64; O8 2.37 -1.14 0.38; C9 3.95 0.20 1.48; H10 4.45 0.50 2.41; C11 3.89 1.09 0.40; O12 5.09 -2.20 1.24; Ru(s) 0.99 0.14 -0.64; Ru(s) -0.98 -1.43 0.04; Ru(s) -1.20 1.27 0.06; Ru(s) 3.36 -0.95 -1.52; Ru(s) 1.28 -2.57 -0.76; Ru(s) 5.56 -0.59 0.02; Ru(s) 3.10 1.75 -1.35; Ru(s) 5.45 2.08 -0.18; Ru(s) 5.92 -3.37 -0.08"}}, "run_times": ["a search for a fragment's poses with the learned potential PET-MAD (91 atoms): 1,995 s on 16 vCPUs (Intel Xeon).", "a search for a step's saddles with the learned potential PET-MAD (92 atoms): 2,174 s on 16 vCPUs (AMD EPYC).", "rev-vdW-DF2 search for a saddle and its ends in our DFT code, with the learned potential PET-MAD choosing the steps, 2 runs (92 atoms): 1,156 to 1,390 s each on 16 vCPUs (Intel Xeon).", "rev-vdW-DF2 relaxation of a slab in our DFT code (80 atoms): 45 s on 16 vCPUs (AMD EPYC).", "rev-vdW-DF2 single point on a slab in our DFT code, with a search for lower electronic states, 3 runs (80 to 92 atoms): 31 to 557 s each on 16 vCPUs (AMD EPYC).", "r²SCAN+rVV10 single point on a slab in our DFT code, with a search for lower electronic states, 2 runs (80 to 92 atoms): 170 to 281 s each on 16 vCPUs (AMD EPYC).", "optB88-vdW single point on a slab in our DFT code, with a search for lower electronic states, 2 runs (80 to 92 atoms): 45 to 70 s each on 16 vCPUs (AMD EPYC).", "RPBE single point on a slab in our DFT code, with a search for lower electronic states, 2 runs (80 to 92 atoms): 39 to 68 s each on 16 vCPUs (AMD EPYC).", "searches for saddles and their ends with a learned potential, and not DFT (92 atoms): 21 s on one shared H100.", "rev-vdW-DF2 force constants of an adsorbate by finite differences in our DFT code, 2 runs (92 atoms): 909 to 2,822 s each on 16 vCPUs (Intel Xeon)."]}